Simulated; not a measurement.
{"formula": "Cs2PbPdF6", "space_group": "Fm-3m", "property": "effective masses", "method": {"name": "r²SCAN without spin–orbit coupling or phonons, as the bare bands' conductivity masses, averaged over each edge's carriers at 300 K", "program": "The DFT code and BoltzTraP2 26.3.1"}, "notes": ["The distance to the next band is the least at one k-point, among the states within 0.1 eV of the edge.", "The masses are averaged over magnetic domains.", "Spin–orbit coupling on its heavy atoms can change the masses markedly.", "The moments are held in their order, which a real crystal may have lost at 300 K. Another order, even of nearly the same energy, can halve or double a heavy mass.", "The remaining notes are on the crystal's structure and ground state.", "r²SCAN can choose the wrong magnetic order, or give one to a crystal that really has none."], "caution": "Some of these results are doubtful; see the notes after them.", "values": {"electron_mass_mₑ": 13, "electron_density_of_states_mass_mₑ": 18, "effective_density_of_conduction_states_at_300_K_per_cm3": 1.9e+21, "distance_to_the_next_conduction_band_of_its_spin_eV": 0.0, "hole_mass_mₑ": 0.93, "hole_density_of_states_mass_mₑ": 1.9, "effective_density_of_valence_states_at_300_K_per_cm3": 6.5e+19, "distance_to_the_next_valence_band_of_its_spin_eV": 0.44}, "structure": {"cell": {"a": 9.196}, "sites": [["Cs", "8c", 0.25, 0.25, 0.25], ["Pb", "4a", 0, 0, 0], ["Pd", "4b", 0.5, 0.5, 0.5], ["F", "24e", 0.2623, 0, 0]], "relaxed_in": "r²SCAN", "starting_structure": "a calculated one from the Alexandria database"}, "ground_state": {"method": "r²SCAN", "program": "dft", "energy_above_hull_meV_per_atom": 20, "magnetic_order": "antiferromagnetic"}, "notes_on_the_results": {"notes": ["Two bands of one spin meet at the conduction bottom, to within 5 meV.", "The gap of these bands, 1.82 eV, is well under HSE06's, 3.24, so their edges may be other states than the real ones, or have other shapes.", "The magnetic cell is twice as large as the crystal's primitive cell. That folds the bands, so the next band can be the same one, brought from another wavevector.", "The remaining notes are on the crystal's structure and ground state.", "Without a U, the gap in r²SCAN of a compound with moments on an open d shell can be several times too narrow."], "on_the_method": {"known_error": "We have no test on magnets or on bands as narrow as its electrons', whose masses depend strongly on the functional, and whose real carriers often hop as small polarons."}}, "run_times": {"this_property": ["r²SCAN single point with band energies, 5 runs (20 atoms, 108 k-points, spin-polarised): from 20 s (bands at 28 k-points) to 84 s (bands at 320 k-points) on 16 vCPUs (Intel Xeon), summing to 4.2 min.", "BoltzTraP2, band interpolation and Boltzmann transport (20 atoms, 8 bands, 308 irreducible k-points): 4 s on 4 vCPUs (Intel Xeon).", "Together these used 68 vCPU-minutes."]}}